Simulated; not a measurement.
{"formula": "Li2Ba3V2O7Cl4", "space_group": "C2/m", "property": "infrared spectrum", "method": {"name": "r²SCAN, from the harmonic vibrations at Γ and the Born charges", "program": "dft", "known_error": "In our tests of r²SCAN on 200 measured infrared and Raman lines of 41 crystals, half of the frequencies were within 1.6% and nine in ten within 7%, soft ones worst, but no intensity was compared with a measurement."}, "notes": ["By symmetry, the optical modes are 30Ag + 18Bg, seen in Raman spectra alone; and 22Au + 35Bu, seen in infrared spectra alone.", "Only a few kinds of bond are examined in naming a mode's motion, so it may also stretch others.", "The lines are at their harmonic, transverse frequencies. Stability away from Γ wasn't calculated. Intensities are areas, averaged over directions and for a mole of the formula as it's written. A relative one has the largest as 100, and is null where symmetry forbids the line. Brackets give the direction of the field that is absorbed. Only the main shares of the kinetic energy are given.", "The remaining notes are on the crystal's structure and ground state.", "In a chromate or an alkali metal's vanadate, the gap in r²SCAN can be too wide, as four were by 15 to 23% in our tests."], "structure": {"cell": {"a": 16.102, "b": 5.779, "c": 14.409, "beta": 90.33}, "sites": [["Li", "4e", 0.25, 0.25, 0], ["Li", "4i", 0.1973, 0, 0.3835], ["Ba", "2a", 0, 0, 0], ["Ba", "2c", 0, 0, 0.5], ["Ba", "4i", 0.3646, 0, 0.7727], ["Ba", "4i", 0.365, 0, 0.2204], ["V", "4i", 0.0032, 0, 0.2484], ["V", "4i", 0.1893, 0, 0.6268], ["O", "4i", 0.0882, 0, 0.6794], ["O", "4i", 0.0872, 0, 0.318], ["O", "4i", 0.1701, 0, 0.5128], ["O", "8j", 0.0022, 0.2327, 0.178], ["O", "8j", 0.242, 0.2352, 0.6647], ["Cl", "4i", 0.185, 0, 0.8794], ["Cl", "4i", 0.1878, 0, 0.1211], ["Cl", "4i", 0.3837, 0, 0.9985], ["Cl", "4i", 0.4957, 0, 0.3847]], "relaxed_in": "r²SCAN", "starting_structure": "a measured one from the Crystallography Open Database"}, "values": {"infrared_active_lines": 57, "strongest_line_cm-1": 789, "its_intensity_km_per_mol": 2007, "total_intensity_km_per_mol": 9386, "highest_polar_longitudinal_frequency_cm-1": 972, "lines": [{"frequency_cm-1": 25, "symmetry": "Au (∥ b)", "relative_intensity": 0, "raman_active": false, "kinetic_energy": "Ba 73%"}, {"frequency_cm-1": 39, "symmetry": "Bg", "relative_intensity": null, "raman_active": true, "kinetic_energy": "Ba 70%"}, {"frequency_cm-1": 47, "symmetry": "Ag", "relative_intensity": null, "raman_active": true, "kinetic_energy": "Ba 57%, Cl 22%"}, {"frequency_cm-1": 53, "symmetry": "Au (∥ b)", "relative_intensity": 0, "raman_active": false, "kinetic_energy": "Ba 95%"}, {"frequency_cm-1": 54, "symmetry": "Bu (⊥ b)", "relative_intensity": 1, "raman_active": false, "kinetic_energy": "Ba 93%"}, {"frequency_cm-1": 63, "symmetry": "Bg", "relative_intensity": null, "raman_active": true, "kinetic_energy": "Ba 54%, O 23%"}, {"frequency_cm-1": 67, "symmetry": "Au (∥ b)", "relative_intensity": 0, "raman_active": false, "kinetic_energy": "Ba 91%"}, {"frequency_cm-1": 67, "symmetry": "Ag", "relative_intensity": null, "raman_active": true, "kinetic_energy": "Ba 83%"}, {"frequency_cm-1": 68, "symmetry": "Bg", "relative_intensity": null, "raman_active": true, "kinetic_energy": "Ba 43%, O 28%, Cl 23%"}, {"frequency_cm-1": 69, "symmetry": "Bu (⊥ b)", "relative_intensity": 0, "raman_active": false, "kinetic_energy": "Ba 85%"}, {"frequency_cm-1": 75, "symmetry": "Au (∥ b)", "relative_intensity": 0, "raman_active": false, "kinetic_energy": "Cl 55%, Ba 16%"}, {"frequency_cm-1": 76, "symmetry": "Bu (⊥ b)", "relative_intensity": 1, "raman_active": false, "kinetic_energy": "Ba 87%"}, {"frequency_cm-1": 78, "symmetry": "Au (∥ b)", "relative_intensity": 12, "raman_active": false, "kinetic_energy": "Ba 43%, Cl 36%, O 18%"}, {"frequency_cm-1": 82, "symmetry": "Bu (⊥ b)", "relative_intensity": 0, "raman_active": false, "kinetic_energy": "Ba 86%"}, {"frequency_cm-1": 85, "symmetry": "Ag", "relative_intensity": null, "raman_active": true, "kinetic_energy": "Ba 81%"}, {"frequency_cm-1": 94, "symmetry": "Bu (⊥ b)", "relative_intensity": 2, "raman_active": false, "kinetic_energy": "Ba 53%, Cl 39%"}, {"frequency_cm-1": 101, "symmetry": "Ag", "relative_intensity": null, "raman_active": true, "kinetic_energy": "Cl 67%, Ba 20%"}, {"frequency_cm-1": 102, "symmetry": "Bg", "relative_intensity": null, "raman_active": true, "kinetic_energy": "O 57%, V 24%"}, {"frequency_cm-1": 102, "symmetry": "Bu (⊥ b)", "relative_intensity": 6, "raman_active": false, "kinetic_energy": "Cl 55%, Ba 42%"}, {"frequency_cm-1": 103, "symmetry": "Au (∥ b)", "relative_intensity": 0, "raman_active": false, "kinetic_energy": "O 50%, V 28%", "motion": "turns V₂O₇ groups"}, {"frequency_cm-1": 112, "symmetry": "Ag", "relative_intensity": null, "raman_active": true, "kinetic_energy": "Ba 52%, Cl 33%"}, {"frequency_cm-1": 112, "symmetry": "Bu (⊥ b)", "relative_intensity": 6, "raman_active": false, "kinetic_energy": "Cl 42%, Ba 39%"}, {"frequency_cm-1": 115, "symmetry": "Bu (⊥ b)", "relative_intensity": 0, "raman_active": false, "kinetic_energy": "Ba 76%, Cl 18%"}, {"frequency_cm-1": 115, "symmetry": "Bg", "relative_intensity": null, "raman_active": true, "kinetic_energy": "Cl 93%"}, {"frequency_cm-1": 117, "symmetry": "Ag", "relative_intensity": null, "raman_active": true, "kinetic_energy": "Cl 70%, Ba 28%"}, {"frequency_cm-1": 118, "symmetry": "Bu (⊥ b)", "relative_intensity": 8, "raman_active": false, "kinetic_energy": "Cl 32%, Ba 29%, O 20%"}, {"frequency_cm-1": 129, "symmetry": "Bg", "relative_intensity": null, "raman_active": true, "kinetic_energy": "Cl 93%"}, {"frequency_cm-1": 130, "symmetry": "Ag", "relative_intensity": null, "raman_active": true, "kinetic_energy": "Cl 35%, Ba 32%, O 20%"}, {"frequency_cm-1": 131, "symmetry": "Bu (⊥ b)", "relative_intensity": 7, "raman_active": false, "kinetic_energy": "Cl 40%, Ba 27%, O 17%"}, {"frequency_cm-1": 133, "symmetry": "Bu (⊥ b)", "relative_intensity": 2, "raman_active": false, "kinetic_energy": "Cl 49%, O 22%, Ba 16%"}, {"frequency_cm-1": 134, "symmetry": "Ag", "relative_intensity": null, "raman_active": true, "kinetic_energy": "Cl 37%, O 30%, V 21%"}, {"frequency_cm-1": 138, "symmetry": "Bg", "relative_intensity": null, "raman_active": true, "kinetic_energy": "O 82%"}, {"frequency_cm-1": 140, "symmetry": "Ag", "relative_intensity": null, "raman_active": true, "kinetic_energy": "Cl 68%, O 17%"}, {"frequency_cm-1": 144, "symmetry": "Bu (⊥ b)", "relative_intensity": 1, "raman_active": false, "kinetic_energy": "Cl 55%, Ba 22%"}, {"frequency_cm-1": 145, "symmetry": "Ag", "relative_intensity": null, "raman_active": true, "kinetic_energy": "Cl 59%, V 18%, O 17%"}, {"frequency_cm-1": 147, "symmetry": "Au (∥ b)", "relative_intensity": 0, "raman_active": false, "kinetic_energy": "Cl 53%, O 21%, V 17%"}, {"frequency_cm-1": 148, "symmetry": "Bg", "relative_intensity": null, "raman_active": true, "kinetic_energy": "Cl 52%, O 26%, V 20%"}, {"frequency_cm-1": 152, "symmetry": "Bu (⊥ b)", "relative_intensity": 0, "raman_active": false, "kinetic_energy": "Cl 82%"}, {"frequency_cm-1": 153, "symmetry": "Au (∥ b)", "relative_intensity": 3, "raman_active": false, "kinetic_energy": "Li 83%"}, {"frequency_cm-1": 156, "symmetry": "Au (∥ b)", "relative_intensity": 2, "raman_active": false, "kinetic_energy": "O 90%"}, {"frequency_cm-1": 157, "symmetry": "Ag", "relative_intensity": null, "raman_active": true, "kinetic_energy": "O 39%, V 29%, Cl 25%"}, {"frequency_cm-1": 158, "symmetry": "Bu (⊥ b)", "relative_intensity": 0, "raman_active": false, "kinetic_energy": "Cl 83%"}, {"frequency_cm-1": 161, "symmetry": "Au (∥ b)", "relative_intensity": 1, "raman_active": false, "kinetic_energy": "Cl 64%, O 27%"}, {"frequency_cm-1": 165, "symmetry": "Au (∥ b)", "relative_intensity": 0, "raman_active": false, "kinetic_energy": "Cl 58%, O 32%"}, {"frequency_cm-1": 166, "symmetry": "Bg", "relative_intensity": null, "raman_active": true, "kinetic_energy": "O 83%", "motion": "bends V₂O₇ groups"}, {"frequency_cm-1": 170, "symmetry": "Bu (⊥ b)", "relative_intensity": 0, "raman_active": false, "kinetic_energy": "Cl 60%, O 21%"}, {"frequency_cm-1": 171, "symmetry": "Ag", "relative_intensity": null, "raman_active": true, "kinetic_energy": "Cl 75%"}, {"frequency_cm-1": 173, "symmetry": "Bu (⊥ b)", "relative_intensity": 3, "raman_active": false, "kinetic_energy": "Cl 65%, O 24%"}, {"frequency_cm-1": 175, "symmetry": "Ag", "relative_intensity": null, "raman_active": true, "kinetic_energy": "Cl 82%"}, {"frequency_cm-1": 177, "symmetry": "Bu (⊥ b)", "relative_intensity": 0, "raman_active": false, "kinetic_energy": "Cl 64%, O 17%"}, {"frequency_cm-1": 178, "symmetry": "Au (∥ b)", "relative_intensity": 3, "raman_active": false, "kinetic_energy": "Cl 50%, O 41%"}, {"frequency_cm-1": 189, "symmetry": "Au (∥ b)", "relative_intensity": 2, "raman_active": false, "kinetic_energy": "O 81%"}, {"frequency_cm-1": 190, "symmetry": "Ag", "relative_intensity": null, "raman_active": true, "kinetic_energy": "O 59%, Cl 26%"}, {"frequency_cm-1": 191, "symmetry": "Bg", "relative_intensity": null, "raman_active": true, "kinetic_energy": "O 72%, Cl 17%"}, {"frequency_cm-1": 193, "symmetry": "Bu (⊥ b)", "relative_intensity": 3, "raman_active": false, "kinetic_energy": "O 63%, Cl 33%", "motion": "bends V₂O₇ groups"}, {"frequency_cm-1": 199, "symmetry": "Bg", "relative_intensity": null, "raman_active": true, "kinetic_energy": "Cl 79%, O 19%"}, {"frequency_cm-1": 203, "symmetry": "Ag", "relative_intensity": null, "raman_active": true, "kinetic_energy": "Cl 85%"}, {"frequency_cm-1": 210, "symmetry": "Ag", "relative_intensity": null, "raman_active": true, "kinetic_energy": "Cl 88%"}, {"frequency_cm-1": 248, "symmetry": "Au (∥ b)", "relative_intensity": 9, "raman_active": false, "kinetic_energy": "Li 92%"}, {"frequency_cm-1": 252, "symmetry": "Bu (⊥ b)", "relative_intensity": 5, "raman_active": false, "kinetic_energy": "O 53%, Li 30%"}, {"frequency_cm-1": 258, "symmetry": "Au (∥ b)", "relative_intensity": 0, "raman_active": false, "kinetic_energy": "O 79%", "motion": "bends V₂O₇ groups"}, {"frequency_cm-1": 260, "symmetry": "Bg", "relative_intensity": null, "raman_active": true, "kinetic_energy": "O 80%, V 15%", "motion": "bends V₂O₇ groups"}, {"frequency_cm-1": 263, "symmetry": "Au (∥ b)", "relative_intensity": 0, "raman_active": false, "kinetic_energy": "Li 93%"}, {"frequency_cm-1": 269, "symmetry": "Ag", "relative_intensity": null, "raman_active": true, "kinetic_energy": "O 81%, V 15%", "motion": "bends V₂O₇ groups"}, {"frequency_cm-1": 275, "symmetry": "Bu (⊥ b)", "relative_intensity": 0, "raman_active": false, "kinetic_energy": "O 84%", "motion": "bends V₂O₇ groups"}, {"frequency_cm-1": 277, "symmetry": "Bu (⊥ b)", "relative_intensity": 9, "raman_active": false, "kinetic_energy": "Li 60%, O 21%"}, {"frequency_cm-1": 282, "symmetry": "Ag", "relative_intensity": null, "raman_active": true, "kinetic_energy": "O 69%, V 26%", "motion": "bends V₂O₇ groups"}, {"frequency_cm-1": 312, "symmetry": "Au (∥ b)", "relative_intensity": 2, "raman_active": false, "kinetic_energy": "O 88%", "motion": "bends V₂O₇ groups"}, {"frequency_cm-1": 325, "symmetry": "Bu (⊥ b)", "relative_intensity": 21, "raman_active": false, "kinetic_energy": "Li 64%, O 31%"}, {"frequency_cm-1": 326, "symmetry": "Bg", "relative_intensity": null, "raman_active": true, "kinetic_energy": "O 94%", "motion": "bends V₂O₇ groups"}, {"frequency_cm-1": 342, "symmetry": "Au (∥ b)", "relative_intensity": 0, "raman_active": false, "kinetic_energy": "O 89%", "motion": "bends V₂O₇ groups"}, {"frequency_cm-1": 343, "symmetry": "Bg", "relative_intensity": null, "raman_active": true, "kinetic_energy": "O 88%", "motion": "bends V₂O₇ groups"}, {"frequency_cm-1": 346, "symmetry": "Ag", "relative_intensity": null, "raman_active": true, "kinetic_energy": "Li 71%, O 29%"}, {"frequency_cm-1": 348, "symmetry": "Ag", "relative_intensity": null, "raman_active": true, "kinetic_energy": "O 85%", "motion": "bends V₂O₇ groups"}, {"frequency_cm-1": 357, "symmetry": "Bg", "relative_intensity": null, "raman_active": true, "kinetic_energy": "O 84%", "motion": "bends V₂O₇ groups"}, {"frequency_cm-1": 357, "symmetry": "Au (∥ b)", "relative_intensity": 2, "raman_active": false, "kinetic_energy": "O 83%", "motion": "bends V₂O₇ groups"}, {"frequency_cm-1": 360, "symmetry": "Bu (⊥ b)", "relative_intensity": 5, "raman_active": false, "kinetic_energy": "O 77%, Li 17%", "motion": "bends V₂O₇ groups"}, {"frequency_cm-1": 360, "symmetry": "Bu (⊥ b)", "relative_intensity": 9, "raman_active": false, "kinetic_energy": "Li 80%"}, {"frequency_cm-1": 368, "symmetry": "Bu (⊥ b)", "relative_intensity": 10, "raman_active": false, "kinetic_energy": "O 60%, Li 23%, V 15%", "motion": "bends V₂O₇ groups"}, {"frequency_cm-1": 384, "symmetry": "Ag", "relative_intensity": null, "raman_active": true, "kinetic_energy": "O 72%, V 21%", "motion": "bends V₂O₇ groups"}, {"frequency_cm-1": 387, "symmetry": "Bu (⊥ b)", "relative_intensity": 0, "raman_active": false, "kinetic_energy": "Li 75%, O 18%"}, {"frequency_cm-1": 388, "symmetry": "Ag", "relative_intensity": null, "raman_active": true, "kinetic_energy": "O 72%, Li 23%", "motion": "bends V₂O₇ groups"}, {"frequency_cm-1": 404, "symmetry": "Bu (⊥ b)", "relative_intensity": 3, "raman_active": false, "kinetic_energy": "O 82%", "motion": "bends V₂O₇ groups"}, {"frequency_cm-1": 407, "symmetry": "Ag", "relative_intensity": null, "raman_active": true, "kinetic_energy": "O 86%", "motion": "bends V₂O₇ groups"}, {"frequency_cm-1": 410, "symmetry": "Bu (⊥ b)", "relative_intensity": 0, "raman_active": false, "kinetic_energy": "O 56%, Li 27%, V 16%", "motion": "bends V₂O₇ groups"}, {"frequency_cm-1": 420, "symmetry": "Au (∥ b)", "relative_intensity": 12, "raman_active": false, "kinetic_energy": "Li 82%"}, {"frequency_cm-1": 423, "symmetry": "Bg", "relative_intensity": null, "raman_active": true, "kinetic_energy": "Li 84%"}, {"frequency_cm-1": 480, "symmetry": "Bu (⊥ b)", "relative_intensity": 4, "raman_active": false, "kinetic_energy": "V 48%, O 36%, Li 15%", "motion": "stretches V–O symmetrically"}, {"frequency_cm-1": 482, "symmetry": "Ag", "relative_intensity": null, "raman_active": true, "kinetic_energy": "V 44%, Li 29%, O 27%"}, {"frequency_cm-1": 494, "symmetry": "Ag", "relative_intensity": null, "raman_active": true, "kinetic_energy": "Li 49%, O 29%, V 21%"}, {"frequency_cm-1": 494, "symmetry": "Bu (⊥ b)", "relative_intensity": 16, "raman_active": false, "kinetic_energy": "Li 74%, V 16%"}, {"frequency_cm-1": 789, "symmetry": "Bu (⊥ b)", "relative_intensity": 100, "raman_active": false, "kinetic_energy": "O 77%, V 22%", "motion": "stretches V–O"}, {"frequency_cm-1": 798, "symmetry": "Ag", "relative_intensity": null, "raman_active": true, "kinetic_energy": "O 76%, V 23%", "motion": "stretches V–O"}, {"frequency_cm-1": 843, "symmetry": "Au (∥ b)", "relative_intensity": 49, "raman_active": false, "kinetic_energy": "O 66%, V 34%", "motion": "stretches V–O antisymmetrically"}, {"frequency_cm-1": 844, "symmetry": "Bg", "relative_intensity": null, "raman_active": true, "kinetic_energy": "O 66%, V 34%", "motion": "stretches V–O antisymmetrically"}, {"frequency_cm-1": 849, "symmetry": "Bg", "relative_intensity": null, "raman_active": true, "kinetic_energy": "O 66%, V 34%", "motion": "stretches V–O antisymmetrically"}, {"frequency_cm-1": 849, "symmetry": "Au (∥ b)", "relative_intensity": 40, "raman_active": false, "kinetic_energy": "O 66%, V 34%", "motion": "stretches V–O antisymmetrically"}, {"frequency_cm-1": 878, "symmetry": "Bu (⊥ b)", "relative_intensity": 71, "raman_active": false, "kinetic_energy": "O 67%, V 33%", "motion": "stretches V–O antisymmetrically"}, {"frequency_cm-1": 890, "symmetry": "Ag", "relative_intensity": null, "raman_active": true, "kinetic_energy": "O 68%, V 32%", "motion": "stretches V–O antisymmetrically"}, {"frequency_cm-1": 904, "symmetry": "Ag", "relative_intensity": null, "raman_active": true, "kinetic_energy": "O 84%, V 16%", "motion": "stretches V–O"}, {"frequency_cm-1": 906, "symmetry": "Bu (⊥ b)", "relative_intensity": 7, "raman_active": false, "kinetic_energy": "O 94%", "motion": "stretches V–O"}, {"frequency_cm-1": 916, "symmetry": "Bu (⊥ b)", "relative_intensity": 1, "raman_active": false, "kinetic_energy": "O 88%", "motion": "stretches V–O"}, {"frequency_cm-1": 917, "symmetry": "Ag", "relative_intensity": null, "raman_active": true, "kinetic_energy": "O 94%", "motion": "stretches V–O"}, {"frequency_cm-1": 935, "symmetry": "Ag", "relative_intensity": null, "raman_active": true, "kinetic_energy": "O 74%, V 26%", "motion": "stretches V–O"}, {"frequency_cm-1": 951, "symmetry": "Bu (⊥ b)", "relative_intensity": 23, "raman_active": false, "kinetic_energy": "O 73%, V 26%", "motion": "stretches V–O antisymmetrically"}]}, "ground_state": {"method": "r²SCAN", "program": "dft", "energy_above_hull_meV_per_atom": 0, "magnetic_order": "none"}, "notes_on_the_results": {"notes": ["The Born charges, as means over directions and each element's atoms, are 1.26 for Li, 2.72 for Ba, 3.52 for V, −1.81 for O and −1.27 for Cl. A line's dipole needn't follow from the mean Born charges, since their principal values run from 1.91 to 3.58 for Ba and from −4.42 to −0.59 for O."]}, "run_times": {"this_property": ["r²SCAN DFPT Γ-point phonons, permittivity and Born charges with their ground state (36 atoms, 16 k-points, further k-points of its own for the field's response): 3.8 min on 16 vCPUs (Intel Xeon)."]}}